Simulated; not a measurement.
{"formula": "C16H12CdCl2N4O2", "space_group": "C2/c", "property": "refractive index and optical absorption", "method": {"name": "r²SCAN+rVV10 by independent particles, moved to HSE06's gap, without excitons, local fields, phonons or spin–orbit coupling", "program": "dft", "known_error": "In our tests on 54 crystals with direct gaps over 1.2 eV, it missed the refractive index measured below the gap by 3% on average, while Abbe numbers were about a quarter too high, and absorption near the edge was often only half the measured."}, "notes": ["Local fields would lower the index and the absorption most for light polarised perpendicular to its chains.", "Coordinates of k are in the reciprocal axes of the conventional cell.", "The remaining notes are on the crystal's structure and ground state.", "The gap in r²SCAN+rVV10 is typically 20 to 30% too narrow, by our tests."], "values": {"refractive_index_at_long_wavelengths": 1.86, "electronic_permittivity": 3.45, "refractive_index_at_589_nm": 1.92, "refractive_index_at_589_nm_by_polarisation": {"along b": 1.68, "along a": 1.93, "perpendicular to the ab plane": 2.13}, "birefringence_at_long_wavelengths": 0.387, "birefringence_at_589_nm": 0.452, "abbe_number": 18, "onset_of_direct_absorption_at_1_per_μm_eV": 4.08, "onset_above_band_gap_eV": 0.03, "onset_of_direct_absorption_at_10_per_μm_eV": 4.27, "direct_absorption_at_589_nm_per_μm": 0, "efficiency_of_an_ideal_solar_cell_0.5_μm_thick_by_direct_absorption_percent": 0.0}, "structure": {"cell": {"a": 28.455, "b": 3.719, "c": 17.629, "beta": 122.49}, "sites": [["Cd", "4e", 0, 0.092, 0.25], ["C", "8f", 0.0786, 0.0026, 0.139], ["C", "8f", 0.0959, 0.1109, 0.5833], ["C", "8f", 0.1137, 0.0401, 0.7322], ["C", "8f", 0.1306, 0.0381, 0.3738], ["C", "8f", 0.1483, 0.2699, 0.6185], ["C", "8f", 0.1672, 0.191, 0.7677], ["C", "8f", 0.1838, 0.3077, 0.7101], ["C", "8f", 0.2044, 0.2233, 0.8641], ["O", "8f", 0.2483, 0.1442, 0.0968], ["N", "8f", 0.0956, 0.0672, 0.2877], ["N", "8f", 0.1829, 0.0927, 0.9127], ["H", "8f", 0.0384, 0.1286, 0.1121], ["H", "8f", 0.0685, 0.0762, 0.5113], ["H", "8f", 0.1178, 0.1205, 0.4191], ["H", "8f", 0.1612, 0.3649, 0.5743], ["H", "8f", 0.2079, 0.1085, 0.9826], ["H", "8f", 0.2246, 0.4287, 0.7392], ["Cl", "8f", 0.0314, 0.4151, 0.8721]], "relaxed_in": "r²SCAN+rVV10", "starting_structure": "a measured one from the Crystallography Open Database"}, "ground_state": {"method": "r²SCAN+rVV10", "program": "dft", "energy_above_hull_meV_per_atom": 180, "magnetic_order": "none"}, "notes_on_the_results": {"notes": ["Every transition is moved up by 0.75 eV, which makes the least direct gap 4.08 eV, as in HSE06. The band gap in HSE06 is 4.06 eV, and without phonons nothing is absorbed between the two.", "The transition across r²SCAN+rVV10's least direct gap, at a point near k = (1, 0.47, 0), is forbidden or nearly so: its Kane energy 2|p|²/m is under 0.01 eV. The first transition at that point whose mean Kane energy is 1 eV or more lies 0.23 eV higher.", "Some polarisation reaches 1 per μm at 4.08 eV, and at 4.31 eV all of them do, a spread of 0.23 eV. The first polarisation lies at 20° from a and the last at 5° from c, 72° apart.", "Up to 11 eV, the mean ε₂, smoothed by 0.1 eV, has 5 peaks, of which the lowest in energy and the most prominent are 8.2 at 4.9 eV, 2.4 at 6.2 eV, 2.6 at 6.7 eV and 2.0 at 8.0 eV.", "The onsets share the error of HSE06's gap. In our tests on crystals other than halides to which it gave 4 to 6 eV, HSE06 missed 14 measured band gaps by 0.4 eV on average, nearly always too narrow, and 28 edges of absorption by as much, either way."]}, "run_times": {"this_property": ["HSE06 single point with band energies (74 atoms, 12 k-points, bands at 5 k-points): 53 s on 32 vCPUs (AMD EPYC).", "r²SCAN+rVV10 single point with independent-particle optics (74 atoms, 40 k-points, 20-point k-mesh for the optics, 327 bands, k·p interpolation between the k-points): 56 s on 16 vCPUs (AMD EPYC).", "r²SCAN+rVV10 single point with independent-particle optics (74 atoms, 40 k-points, 1 k-point for the optics, 105 empty bands): 51 s on 16 vCPUs (AMD EPYC).", "Together these used 57 vCPU-minutes."]}}